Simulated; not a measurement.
{"formula": "BaMgAu2Al", "space_group": "I-4m2", "property": "Bader charges", "method": {"name": "r²SCAN, with Bader's analysis of the density", "program": "our DFT code", "known_error": "In our tests on over 100 crystals, our DFT code's and VASP's mean charges of an element differed by 0.01 e in the median, and by about 0.3 e at most, in perchlorates, where our DFT code's match a calculation with all the electrons."}, "notes": ["A Bader charge is not an oxidation state: in a salt it's usually smaller, and in an alloy it also counts how the atoms share the space.", "Our own script averages the atoms' charges, and gives any maximum of the density on a bond between two like atoms of a non-metal or metalloid to those atoms.", "Electrons between the atoms, as in an electride, count as an atom's unless the density has a maximum there.", "The values leave out spin–orbit coupling."], "structure": {"cell": {"a": 4.485, "c": 11.983}, "sites": [["Ba", "2a", 0, 0, 0], ["Mg", "2c", 0, 0.5, 0.25], ["Au", "4e", 0, 0, 0.3717], ["Al", "2d", 0, 0.5, 0.75]], "relaxed_in": "r²SCAN", "starting_structure": "a calculated one from the Alexandria database"}, "values": {"mean_charges_e": {"Ba": 1.3, "Mg": 1.51, "Au": -2.03, "Al": 1.26}, "mean_basin_volumes_Å3": {"Ba": 26.9, "Mg": 7.0, "Au": 36.9, "Al": 13.0}}, "ground_state": {"method": "r²SCAN", "program": "our DFT code", "energy_above_hull_meV_per_atom": 18, "magnetic_order": "none"}, "run_times": {"this_property": ["Our DFT code, r²SCAN single point with Bader charges (5 atoms, 864 k-points): 22 s on 4 vCPUs (AMD EPYC)."]}}